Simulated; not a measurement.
{"formula": "C16H16N4OS", "space_group": "P-1", "property": "effective masses", "method": {"name": "r²SCAN+rVV10 without spin–orbit coupling or phonons, as the bare bands' conductivity masses, averaged over each edge's carriers at 300 K", "program": "The DFT code and BoltzTraP2 26.3.1"}, "notes": ["A carrier's mass is the harmonic mean over directions.", "The distance to the next band is the least at one k-point, among the states within 0.1 eV of the edge.", "A density-of-states mass gives the effective density of states at 300 K, and can lie under the conductivity mass where a band isn't parabolic.", "Coordinates of k are in the reciprocal axes of the conventional cell.", "The remaining notes are on the crystal's structure and ground state.", "In a crystal of molecules, the gap in r²SCAN+rVV10 was typically 35 to 45% narrower than by G₀W₀ in our tests."], "caution": "Some of these results are doubtful; see the notes after them.", "values": {"electron_mass_mₑ": 6.3, "electron_masses_by_direction_mₑ": {"at 4° from a": 3.6, "at 6° from b": 5.7, "at 5° from the normal to the ab plane": 45}, "electron_density_of_states_mass_mₑ": 4.8, "effective_density_of_conduction_states_at_300_K_per_cm3": 2.6e+20, "conduction_bottom_at": "zone-boundary point k = (0.5, −0.5, 0)", "distance_to_the_next_conduction_band_eV": 0.01, "hole_mass_mₑ": 11, "hole_masses_by_direction_mₑ": {"at 6° from [110]": 5.8, "at 2° from [101]": 15, "at 22° from [1−1−1]": 42}, "hole_density_of_states_mass_mₑ": 11, "effective_density_of_valence_states_at_300_K_per_cm3": 9.8e+20, "valence_top_at": "near k = (−0.01, 0.18, 0.04)", "distance_to_the_next_valence_band_eV": 0.01}, "structure": {"cell": {"a": 6.243, "b": 9.764, "c": 13.041, "alpha": 107.53, "beta": 98.83, "gamma": 94.96}, "sites": [["C", "2i", 0.0054, 0.1524, 0.1554], ["C", "2i", 0.0698, 0.0486, 0.7354], ["C", "2i", 0.1018, 0.8575, 0.4162], ["C", "2i", 0.1018, 0.9464, 0.2076], ["C", "2i", 0.1007, 0.1527, 0.672], ["C", "2i", 0.1413, 0.0455, 0.1527], ["C", "2i", 0.1699, 0.8434, 0.789], ["C", "2i", 0.1856, 0.7166, 0.3704], ["C", "2i", 0.2067, 0.9428, 0.7349], ["C", "2i", 0.2162, 0.2631, 0.0563], ["C", "2i", 0.2183, 0.378, 0.4936], ["C", "2i", 0.2803, 0.3805, 0.8275], ["C", "2i", 0.3288, 0.474, 0.5937], ["C", "2i", 0.3121, 0.2572, 0.444], ["C", "2i", 0.3911, 0.6795, 0.4158], ["C", "2i", 0.4724, 0.5544, 0.3602], ["H", "2i", 0.0601, 0.8652, 0.496], ["H", "2i", 0.0624, 0.3952, 0.4535], ["H", "2i", 0.1143, 0.5555, 0.8625], ["H", "2i", 0.2101, 0.8649, 0.206], ["H", "2i", 0.2066, 0.1667, -0.0145], ["H", "2i", 0.225, 0.9503, 0.4285], ["H", "2i", 0.2122, 0.3587, 0.0301], ["H", "2i", 0.25, 0.1389, 0.6383], ["H", "2i", 0.2757, 0.7611, 0.79], ["H", "2i", 0.2766, 0.0385, 0.1093], ["H", "2i", 0.2608, 0.5693, 0.6353], ["H", "2i", 0.2305, 0.1811, 0.3655], ["H", "2i", 0.3423, 0.9378, 0.6913], ["H", "2i", 0.3552, 0.5687, 0.9548], ["H", "2i", 0.3684, 0.2759, 0.1146], ["H", "2i", 0.3796, 0.4841, 0.2821], ["O", "2i", 0.0309, 0.2565, 0.1074], ["N", "2i", 0.0583, 0.6283, 0.2841], ["N", "2i", 0.1169, 0.3062, 0.7422], ["N", "2i", 0.2552, 0.5165, 0.8811], ["N", "2i", 0.4975, 0.7732, 0.5123], ["S", "2i", 0.5028, 0.3045, 0.8591]], "relaxed_in": "r²SCAN+rVV10", "starting_structure": "a measured one from the Crystallography Open Database"}, "ground_state": {"method": "r²SCAN+rVV10", "program": "dft", "energy_above_hull_meV_per_atom": 226, "magnetic_order": "none"}, "notes_on_the_results": {"notes": ["The valence band comes within 0.02 eV of its top at the zone-boundary point k = (0.5, −0.5, 0) too.", "HSE06 puts the valence top at zone-boundary point k = (0, 0.5, 0), so the holes' masses may differ from these.", "The remaining notes are on the crystal's structure and ground state.", "Its volume ends 6% smaller than in the measured structure from which it began. The calculation leaves out thermal and zero-point expansion."], "on_the_method": {"known_error": "We have no test on crystals of molecules or on bands as narrow as its electrons' and holes', whose masses depend strongly on the functional, and whose real carriers often hop as small polarons."}}, "run_times": {"this_property": ["r²SCAN+rVV10 single point with band energies, 6 runs (76 atoms, 16 k-points): from 9 s (bands at 1 k-point) to 2.2 min (bands at 320 k-points) on 16 vCPUs (Intel Xeon), summing to 7.0 min.", "BoltzTraP2, band interpolation and Boltzmann transport (76 atoms, 6 bands, 442 irreducible k-points): 4 s on 4 vCPUs (Intel Xeon).", "Together these used 1.9 vCPU-hours."]}}